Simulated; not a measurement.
{"formula": "NbTe3", "space_group": "P2_1/m", "property": "relaxed structure and formation energy", "method": {"name": "r²SCAN+rVV10", "program": "dft", "known_error": "On layered crystals in our tests, it missed measured formation enthalpies by 0.08 eV per atom and volumes by 1.9% on average. Its competing phases and elements may have used any of our builds. Put on one zero, their energies agreed within 0.13 meV per atom in nine of ten, but about one magnetic run in fifty ended in another state."}, "notes": ["A learned potential took the relaxation's first steps, and DFT finished it. No distortion of lower symmetry was looked for, except any that an order of spins or orbitals brings, so the crystal may be unstable against one.", "The values with spin–orbit coupling rest on a further run, with no atom moved. All the others leave it out.", "The hull is built from a list of measured and predicted phases of these elements, in the same method. Most of those were relaxed by a learned potential and then loosely by DFT, which in a few left the potential's cell as it was.", "In our tests the cohesive energies of 22 transition metals missed by 0.4 eV per atom on average, and a compound carries its elements' errors in proportion.", "The states at the Fermi level are averaged over about 0.1 eV.", "A label such as Nb1 counts that element's sites, in the structure's order.", "The formation energy is relative to bcc Nb and trigonal Te."], "values": {"formation_energy_eV_per_atom": -0.431, "energy_above_hull_meV_per_atom": 15, "cohesive_energy_eV_per_atom": 4.0, "band_gap_eV": 0.0, "states_at_fermi_level_per_eV_per_atom": 0.22, "unenhanced_sommerfeld_coefficient_mJ_per_K2_per_mol_of_atoms": 0.51, "density_g_per_cm3": 7.16, "volume_Å3_per_atom": 27.57, "magnetic_order": "none", "formation_energy_with_spin_orbit_eV_per_atom": -0.425, "band_gap_with_spin_orbit_eV": 0.0, "states_at_fermi_level_with_spin_orbit_per_eV_per_atom": 0.23, "dimensions_of_bonding": 2, "is_polar": false, "nearest_neighbours_Å": {"Te–Te": 2.78, "Nb–Te": 2.84}, "neighbours": {"Nb1 and Nb3": "8 Te at 2.85 to 3.02 Å", "Nb2": "8 Te at 2.84 to 3.21 Å", "Te1": "3 Nb (2 at 2.84 and 1 at 2.95 Å) and 3 Te (1 at 3.17 and 2 at 3.43 Å)", "Te2": "4 Nb (2 at 2.85, 1 at 3.02 and 1 at 3.21 Å)", "Te3": "4 Nb (2 at 2.87, 1 at 2.99 and 1 at 3.16 Å) and 4 Te (2 at 3.43 and 2 at 3.47 Å)", "Te4": "2 Te at 2.78 and 3.17 Å and 2 Nb at 2.87 Å", "Te5 and Te9": "1 Te at 2.78 to 2.83 Å and 2 Nb at 2.87 Å", "Te6 and Te7": "2 Nb at 2.85 to 2.88 Å and 2 Te at 2.83 to 3.14 Å", "Te8": "3 Nb (2 at 2.89 and 1 at 2.98 Å) and 1 Te at 3.14 Å"}, "shortest_distances_of_other_pairs_Å": {"Nb–Nb": 3.72}, "lowest_mixture_of_other_formulas": [{"formula": "NbTe4", "space_group": "P4/ncc", "share_of_atoms": 0.625, "formation_energy_eV_per_atom": -0.385, "structure_is_from": "the Materials Project"}, {"formula": "NbTe2", "space_group": "C2/m", "share_of_atoms": 0.375, "formation_energy_eV_per_atom": -0.547, "structure_is_from": "the Materials Project"}], "energy_above_that_mixture_meV_per_atom": 15}, "structure": {"cell": {"a": 10.927, "b": 3.722, "c": 17.126, "beta": 108.25}, "sites": [["Nb", "2e", 0.1541, 0.25, 0.1165], ["Nb", "2e", 0.1799, 0.25, 0.7887], ["Nb", "2e", 0.793, 0.25, 0.466], ["Te", "2e", 0.0257, 0.25, 0.2445], ["Te", "2e", 0.0573, 0.25, 0.592], ["Te", "2e", 0.0559, 0.25, 0.9327], ["Te", "2e", 0.2467, 0.25, 0.4167], ["Te", "2e", 0.417, 0.25, 0.5757], ["Te", "2e", 0.6645, 0.25, 0.0966], ["Te", "2e", 0.6686, 0.25, 0.9189], ["Te", "2e", 0.6834, 0.25, 0.2833], ["Te", "2e", 0.7017, 0.25, 0.7616]], "relaxed_in": "r²SCAN+rVV10", "before_relaxation": {"source": "a guess, made by putting other elements into another crystal's structure, and relaxing or resizing it with learned potentials", "space_group": "P2_1/m", "cell": {"a": 11.285, "b": 3.747, "c": 17.262, "beta": 108.48}, "sites": [["Nb", "2e", 0.1507, 0.25, 0.116], ["Nb", "2e", 0.18, 0.25, 0.7891], ["Nb", "2e", 0.7979, 0.25, 0.4681], ["Te", "2e", 0.0213, 0.25, 0.2424], ["Te", "2e", 0.0551, 0.25, 0.5906], ["Te", "2e", 0.0568, 0.25, 0.9345], ["Te", "2e", 0.2394, 0.25, 0.4163], ["Te", "2e", 0.4059, 0.25, 0.5737], ["Te", "2e", 0.6709, 0.25, 0.0985], ["Te", "2e", 0.6773, 0.25, 0.9172], ["Te", "2e", 0.6959, 0.25, 0.2861], ["Te", "2e", 0.7122, 0.25, 0.7634]]}}, "notes_on_the_results": {"notes": ["Through their 8 Te, Nb1 and Nb3 each share faces with 2 Nb, edges with 4 Nb, and a corner with 1 Nb. Through its 8 Te, Nb2 shares faces with 2 Nb, edges with 4 Nb, and corners with 2 Nb.", "The strongest bonds, judged by their lengths, form layers, and the shortest contact between those is Te–Te at 3.69 Å.", "Another structure of this formula, one from Alexandria in space group Cmcm, lies 2 meV per atom above the crystal, which counts as a tie, and its volume is about 3% smaller.", "No lower state came from starting with parallel spins."]}, "run_times": {"relaxation_and_ground_state": ["The learned potential PET-MAD, first guess at the structure, which DFT may not use (24 atoms): 13 s on 4 vCPUs (Intel Xeon).", "r²SCAN+rVV10 single point, 4 runs (24 atoms): from 17 s to 42 s (both of those: 60 k-points, spin-polarised, light settings) on 16 vCPUs, summing to 1.7 min.", "r²SCAN+rVV10 relaxation, 2 runs (24 atoms): 41 s (160 k-points, 5 steps) and 92 s (60 k-points, 9 steps) on 16 vCPUs.", "r²SCAN+rVV10 single point with band energies (24 atoms, 72 k-points, bands at 92 k-points): 77 s on 16 vCPUs (Intel Xeon).", "r²SCAN+rVV10 single point with density of states (24 atoms, 30 k-points, 240-point k-mesh for the density of states): 17 s on 16 vCPUs (AMD EPYC).", "r²SCAN+rVV10+SOC single point with density of states (24 atoms, 30 k-points, 240-point k-mesh for the density of states): 2.5 min on 16 vCPUs (Intel Xeon).", "Together these used 2.2 vCPU-hours."]}}